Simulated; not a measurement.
{"formula": "AgScS2", "space_group": "R3m", "property": "effective masses", "method": {"name": "r²SCAN without spin–orbit coupling or phonons, as the bare bands' conductivity masses, averaged over each edge's carriers at 300 K", "program": "The DFT code and BoltzTraP2 26.3.1", "known_error": "In our tests against HSE06 with spin–orbit coupling, r²SCAN's mean masses were 8% off for the electrons of 12 semiconductors and 13% off for the holes of nine, which were mostly too light."}, "notes": ["A carrier's mass is the harmonic mean over directions.", "The distance to the next band is the least at one k-point, among the states within 0.1 eV of the edge.", "Coordinates of k are in the reciprocal axes of the conventional cell.", "The remaining notes are on the crystal's structure and ground state.", "r²SCAN puts Cu's and Ag's filled d levels too high, so such a compound's gap is typically 0.6 to 1.1 eV too narrow, and can close."], "caution": "Some of these results are doubtful; see the notes after them.", "structure": {"cell": {"a": 3.721, "c": 19.568}, "sites": [["Ag", "3a", 0, 0, 0], ["Sc", "3a", 0, 0, 0.1671], ["S", "3a", 0, 0, 0.574], ["S", "3a", 0, 0, 0.7599]], "relaxed_in": "r²SCAN", "starting_structure": "a calculated one from the Alexandria database"}, "values": {"electron_mass_mₑ": 0.84, "electron_masses_by_direction_mₑ": {"in the ab plane": 0.66, "along c": 1.9}, "electron_density_of_states_mass_mₑ": 3.9, "effective_density_of_conduction_states_at_300_K_per_cm3": 1.9e+20, "conduction_bottom_at": "zone-boundary point k = (0.5, 0, 0.5)", "distance_to_the_next_conduction_band_eV": 1.36, "hole_mass_mₑ": 0.89, "hole_masses_by_direction_mₑ": {"in the ab plane": 1.5, "along c": 0.49}, "hole_density_of_states_mass_mₑ": 4.1, "effective_density_of_valence_states_at_300_K_per_cm3": 2.1e+20, "valence_top_at": "near k = (0.14, 0.14, 0)", "distance_to_the_next_valence_band_eV": 0.0}, "ground_state": {"method": "r²SCAN", "program": "dft", "energy_above_hull_meV_per_atom": 39, "magnetic_order": "none"}, "notes_on_the_results": {"notes": ["HSE06 puts the conduction bottom near k = (0.47, 0, 0.92), so the electrons' masses may differ from these.", "The remaining notes are on the crystal's structure and ground state.", "The crystal lies 39 meV per atom above another structure of this formula, one from Alexandria in space group C2."]}, "run_times": {"this_property": ["r²SCAN single point with band energies, 6 runs (4 atoms, 108 k-points): from 4 s (bands at 1 k-point) to 11 s (bands at 320 k-points) on 4 vCPUs (Intel Xeon), summing to 52 s.", "BoltzTraP2, band interpolation and Boltzmann transport (4 atoms, 3 bands, 592 irreducible k-points): 8 s on 4 vCPUs (Intel Xeon).", "Together these used 4.0 vCPU-minutes."]}}